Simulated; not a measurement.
{"subject": "Zn₂SnO₄ with Ta on 12.5% of the Zn sites (3.1×10²¹ cm⁻³)", "series": ["Dopants on 12.5% of the Zn sites of Zn₂SnO₄ (3.1×10²¹ cm⁻³)", "Ta on Zn in Zn₂SnO₄"], "host": {"name": "Zn₂SnO₄", "space_group": "P4_122", "conventional_vectors_ang": {"a": [6.133, 0.0, 0.0], "b": [0.0, 6.133, 0.0], "c": [0.0, 0.0, 8.615]}, "about": "Its lattice was relaxed beforehand in our DFT code, with r²SCAN. It's an inverse spinel with its octahedral Zn and Sn ordered.", "conduction_edge_at": "Γ", "valence_edge_at": "0.56 of the way from Γ to Z"}, "cell": {"about": "One neutral dopant in a periodic cell with the undoped lattice, so the dopants form an ordered array, all of them substitutional, with no pairs, clusters or compensating defects. It doesn't show whether so much can be dissolved, or how much of it would be active in a real sample. In particular, one neutral dopant can't form a negative DX centre by taking another's electron.", "formula": "Zn7Sn4O16Ta", "nearest_dopants_apart_ang": 6.1, "vectors_ang": [[6.133, 0.0, 0.0], [0.0, 6.133, 0.0], [0.0, 0.0, 8.615]]}, "structure": {"method": "r²SCAN in VASP 6.6.1 (our patched build), on a k-mesh of 4×4×4, shifted off Γ, with our own optimiser. PBEsol first relaxed 9 starts with no symmetry in a cell of 56 atoms: the dopant on each of the 2 distinct sites, and on the best one or two, with its neighbours moved out or in, with a bond broken in either of two ways, and shaken. r²SCAN then relaxed the lowest few there, each with the symmetry that it nearly had, and the best once more with no symmetry and a bond stretched. That search was repeated in a cell of 28 atoms, where free electrons cost more, and its best form, if new, was tried too. The lowest, and up to five others that might be lower at this concentration, were then relaxed in this cell. A form with less symmetry is taken only if it's lower by about 0.03 eV. In r²SCAN, a dopant whose valence differs from the replaced atom's began with a moment, and unless one is given lost it, or was lower without it. A hybrid's own relaxation, which wasn't run, might trap a carrier that this leaves free. On a k-mesh of 6×6×6, shifted off Γ, the best form's forces were large, so it was relaxed again there. The other forms' energies are from before that, on the first mesh.", "known_error": "The search can miss a lower form for a dopant with two or more spare electrons. ", "site": "Zn 4a, beside 6 O", "point_group": "1", "keeps_the_site's_symmetry": false, "dopant's_move_ang": 0.22, "bonds_ang": ["O 1.898", "O 2.070", "O 2.081", "O 2.110", "O 2.149", "O 2.337"], "moment_bohr_magnetons": 0.87, "the_replaced_atom's_bonds_ang": ["O 2.049", "O 2.049", "O 2.109", "O 2.109", "O 2.211", "O 2.211"], "atoms_near_the_dopant_ang": ["Ta 0.000 0.000 0.000", "O -0.654 -1.765 0.243", "O -0.983 1.814 0.170", "O 0.165 0.307 -2.052", "O 0.174 0.288 2.083", "O 1.759 -1.232 -0.058", "O 1.770 1.523 -0.082", "Sn -2.773 0.036 -0.047", "Zn -1.220 -1.293 2.234", "Zn 1.636 -1.275 -2.203"], "other_forms": [{"energy_over_it_eV": 0.33, "site": "Zn 4a, beside 6 O", "point_group": "2", "keeps_the_site's_symmetry": true, "dopant's_move_ang": 0.0, "bonds_ang": ["O 1.980", "O 1.980", "O 2.074", "O 2.074", "O 2.101", "O 2.101"], "moment_bohr_magnetons": 0.95}]}, "lattice_strain": {"method": "r²SCAN in VASP 6.6.1 (our patched build): the doped cell's stress, less the undoped cell's and corrected for the plane waves' cutoff and the forces left on its atoms, over the host's stiffness. This is the strain that would free the cell, to first order, averaged over the dopant's orientations. It includes the free carriers' own effect. The bands below are at the undoped lattice, and the gap's further change is the undoped host's under this strain, in r²SCAN.", "known_error": "Against measured lattices, for 17 dopants in Si, Ge, diamond, GaAs, GaSb and two oxides, the median error in the strain over the dopants' density was 0.25 Å³, or 9%, with every sign right, which passed our check. In those oxides, Nb's in SrTiO₃ was 1% too large, and Sn's in In₂O₃ 37% too small. It has no layered host. ", "mean_linear_strain_percent": 1.077, "by_axis_percent": {"across c": 0.694, "along c": 1.843}, "linear_strain_over_the_dopants'_density_ang3": 3.49, "gap's_further_change_eV": -0.158}, "bands": {"method": "Each method is a self-consistent run in VASP 6.6.1 (our patched build) on the structure above, with a Gaussian smearing of 0.08 eV and no spin–orbit coupling. Our own script unfolds its orbitals by projecting them on the host's Bloch states. A doped cell's band edge is where most of the weight of the host's edge state has gone, so the dopant's own states may lie in the gap beyond it. Where the dopant splits degenerate states, an edge or valley is the mean of those that fold onto one k-point of the cell. Changes are from the same cell with no dopant, and an edge's own shift is against the mean potential at the cores of the host's atoms beyond the dopant's neighbours. A share on an atom is that of the weight within all the atoms' spheres. Carriers count as free where over half of their orbital (or 35%, if that gives a whole number of them) lies on the host's few states nearest the edge, or nearly all on its nearest dozen, and the edge itself holds some. Two filled orbitals that share one such state evenly count as one. The plane waves reach 430 eV, with the PAW files O_GW, Sn_d, Ta_pv and Zn_GW. Levels are from the doped cell's valence edge, and their ranges are over the k-points that were run. The dopant's own are the states with over a quarter of their weight on it, within the energies that were looked at. For these levels, an edge that isn't well defined is taken as the undoped cell's, aligned by the potential at the cores, or, in a cell with no free carriers or partly filled band, as its lowest empty level, if that is higher.", "known_error": "Which of a dopant's carriers are bound, and its own levels, weren't checked against measurements, and one dopant in a cell can't be a mixture of charge states. Mo on 6.25% of In₂O₃'s In sites has no free electrons here in HSE06, though measured Mo-doped films have 2 to 5×10²⁰ cm⁻³. In our tests on F in ZnO and Al in Si, a cutoff of 620 eV with finer grids moved the meta-GGAs' change of gap, Fermi level and mass by at most 1%. For Al in 54 atoms of Si, a finer k-mesh moved HSE06's by 3%, 1% and under 1%. The array's shape matters. For 147 dopants in two shapes of cell, scaled to one concentration, r²SCAN's change of gap differed by a median of 0.012 eV (28% of it), and for one in ten by over 0.04 eV, or more than its own size. ", "HSE06, a screened hybrid": {"k_mesh": "3×3×3, through Γ", "spin": "It was started with a moment, and the array's moments are all parallel. An edge's level is the two spins' mean.", "outcome": "It gives no free carriers.", "moment_bohr_magnetons": {"cell": 1.0, "in_the_dopant's_sphere": 0.7, "in_its_neighbours'": 0.04}, "undoped_gap_eV": 3.228, "conduction_edge": {"note": "It isn't well defined, since the dopant spreads its weight over levels that lie well apart.", "split_in_the_majority_spin_between": [{"shift_eV": -1.684, "weight_percent": 42}, {"shift_eV": 0.843, "weight_percent": 47}]}, "valence_edge": {"shift_eV": -0.096, "weight_kept_percent": 65, "on_the_dopant_percent": 0.4, "split_in_the_majority_spin_between": [{"shift_eV": -0.234, "weight_percent": 11}, {"shift_eV": -0.098, "weight_percent": 7}, {"shift_eV": -0.046, "weight_percent": 44}], "minority_spin_over_majority_eV": 0.023}, "gap_between_the_cell's_filled_and_empty_bands_at_the_k_points_run_eV": 0.433, "impurity_bands_in_the_gap": [{"spin": "majority", "range_at_its_few_k_points_eV": [0.06, 0.29], "on_the_dopant_percent": 1, "on_its_neighbours_percent": 14, "can_hold_electrons": 1}, {"spin": "minority", "range_at_its_few_k_points_eV": [0.08, 0.3], "on_the_dopant_percent": 1, "on_its_neighbours_percent": 15, "can_hold_electrons": 1}, {"spin": "majority", "range_at_its_few_k_points_eV": [1.64, 2.62], "on_the_dopant_percent": 8, "on_its_neighbours_percent": 39, "can_hold_electrons": 1}, {"spin": "minority", "range_at_its_few_k_points_eV": [1.73, 2.75], "on_the_dopant_percent": 6, "on_its_neighbours_percent": 38, "can_hold_electrons": 1}, {"spin": "majority", "range_at_its_few_k_points_eV": [3.53, 3.73], "on_the_dopant_percent": 72, "on_its_neighbours_percent": 15, "can_hold_electrons": 1}], "dopant's_own_levels": [{"shell": "d", "lies": "in the gap", "spin": "majority", "mean_eV": 3.65, "range_eV": [3.53, 3.73], "filled_percent": 100, "on_the_dopant_percent": 73}, {"shell": "d", "lies": "in the conduction band", "spin": "majority", "mean_eV": 6.46, "range_eV": [6.2, 6.85], "filled_percent": 0, "on_the_dopant_percent": 50}, {"shell": "d", "lies": "in the conduction band", "spin": "minority", "mean_eV": 6.61, "range_eV": [5.86, 7.34], "filled_percent": 0, "on_the_dopant_percent": 46}], "energies_looked_at_eV": [-1.1, 7.7], "notes": ["Its k-mesh is too coarse to give a wide band's mean level or filling, and may part one such band into several entries."]}, "r²SCAN, a meta-GGA": {"k_mesh": "6×6×6, shifted off Γ", "spin": "It was started with a moment, and the array's moments are all parallel. An edge's level is the two spins' mean.", "outcome": "The dopant mixes so strongly with the host's conduction band that its electrons are neither clearly free nor clearly bound, so they are given no number, Fermi level or mass.", "moment_bohr_magnetons": {"cell": 0.87, "in_the_dopant's_sphere": 0.59, "in_its_neighbours'": 0.04}, "undoped_gap_eV": 2.006, "conduction_edge": {"note": "It isn't well defined, since the dopant spreads its weight over levels that lie well apart.", "split_in_the_majority_spin_between": [{"shift_eV": -1.063, "weight_percent": 50}, {"shift_eV": 0.846, "weight_percent": 35}]}, "valence_edge": {"shift_eV": -0.104, "weight_kept_percent": 66, "on_the_dopant_percent": 0.4, "split_in_the_majority_spin_between": [{"shift_eV": -0.244, "weight_percent": 13}, {"shift_eV": -0.122, "weight_percent": 17}, {"shift_eV": -0.004, "weight_percent": 28}], "minority_spin_over_majority_eV": 0.012}, "impurity_bands_in_the_gap": [{"spin": "majority", "mean_eV": 0.19, "range_eV": [0.07, 0.31], "filled_percent": 100, "on_the_dopant_percent": 1, "on_its_neighbours_percent": 9, "can_hold_electrons": 1}, {"spin": "minority", "mean_eV": 0.2, "range_eV": [0.08, 0.33], "filled_percent": 100, "on_the_dopant_percent": 1, "on_its_neighbours_percent": 9, "can_hold_electrons": 1}, {"spin": "majority", "mean_eV": 1.82, "range_eV": [1.05, 2.17], "filled_percent": 100, "on_the_dopant_percent": 8, "on_its_neighbours_percent": 41, "can_hold_electrons": 1}, {"spin": "minority", "mean_eV": 1.91, "range_eV": [1.11, 2.27], "filled_percent": 100, "on_the_dopant_percent": 6, "on_its_neighbours_percent": 40, "can_hold_electrons": 1}], "dopant's_own_levels": [{"shell": "d", "lies": "in the conduction band", "spin": "majority", "mean_eV": 3.19, "range_eV": [3.02, 3.31], "filled_percent": 87, "on_the_dopant_percent": 69}, {"shell": "d", "lies": "in the conduction band", "spin": "majority", "mean_eV": 4.99, "range_eV": [4.56, 5.54], "filled_percent": 0, "on_the_dopant_percent": 52}, {"shell": "d", "lies": "in the conduction band", "spin": "minority", "mean_eV": 5.05, "range_eV": [4.39, 5.76], "filled_percent": 0, "on_the_dopant_percent": 51}], "energies_looked_at_eV": [-0.8, 5.6]}, "TASK, a meta-GGA made for band gaps": {"k_mesh": "6×6×6, shifted off Γ", "spin": "It was started with a moment, and the array's moments are all parallel. An edge's level is the two spins' mean.", "outcome": "The dopant mixes so strongly with the host's conduction band that its electrons are neither clearly free nor clearly bound, so they are given no number, Fermi level or mass.", "moment_bohr_magnetons": {"cell": 1.0, "in_the_dopant's_sphere": 0.74, "in_its_neighbours'": -0.01}, "undoped_gap_eV": 2.893, "conduction_edge": {"note": "It isn't well defined, since the dopant spreads its weight over levels that lie well apart.", "split_in_the_majority_spin_between": [{"shift_eV": -1.644, "weight_percent": 38}, {"shift_eV": 0.721, "weight_percent": 48}]}, "valence_edge": {"shift_eV": -0.109, "weight_kept_percent": 66, "on_the_dopant_percent": 0.5, "split_in_the_majority_spin_between": [{"shift_eV": -0.235, "weight_percent": 12}, {"shift_eV": -0.103, "weight_percent": 17}, {"shift_eV": -0.047, "weight_percent": 31}], "minority_spin_over_majority_eV": 0.012}, "gap_between_the_cell's_filled_and_empty_bands_at_the_k_points_run_eV": 0.15, "conduction_band_at_the_level_that_one_electron_for_each_dopant_would_reach": {"slope_over_the_undoped_band's": 0.86, "with_only_the_seven_nearest_put_down_to_the_array": 0.86, "with_the_array's_own_slowing": 0.71, "weight_kept_percent": 63, "on_the_dopant_percent": 11.0, "mostly_in_its_shell": "d", "on_the_replaced_atom_when_undoped_percent": 1.6}, "impurity_bands_in_the_gap": [{"spin": "majority", "mean_eV": 0.23, "range_eV": [0.1, 0.35], "filled_percent": 100, "on_the_dopant_percent": 1, "on_its_neighbours_percent": 9, "can_hold_electrons": 1}, {"spin": "minority", "mean_eV": 0.25, "range_eV": [0.12, 0.37], "filled_percent": 100, "on_the_dopant_percent": 1, "on_its_neighbours_percent": 10, "can_hold_electrons": 1}, {"spin": "majority", "mean_eV": 2.01, "range_eV": [1.36, 2.35], "filled_percent": 100, "on_the_dopant_percent": 9, "on_its_neighbours_percent": 42, "can_hold_electrons": 1}, {"spin": "minority", "mean_eV": 2.14, "range_eV": [1.47, 2.49], "filled_percent": 100, "on_the_dopant_percent": 6, "on_its_neighbours_percent": 41, "can_hold_electrons": 1}], "dopant's_own_levels": [{"shell": "d", "lies": "in the conduction band", "spin": "majority", "mean_eV": 3.46, "range_eV": [3.34, 3.57], "filled_percent": 100, "on_the_dopant_percent": 73}, {"shell": "d", "lies": "in the conduction band", "spin": "majority", "mean_eV": 5.56, "range_eV": [4.83, 6.11], "filled_percent": 0, "on_the_dopant_percent": 53}, {"shell": "d", "lies": "in the conduction band", "spin": "minority", "mean_eV": 6.04, "range_eV": [5.26, 6.85], "filled_percent": 0, "on_the_dopant_percent": 48}], "energies_looked_at_eV": [-0.8, 6.5]}, "LAK, a meta-GGA made for gaps and bonding": {"k_mesh": "6×6×6, shifted off Γ", "spin": "It was started with a moment, and the array's moments are all parallel. An edge's level is the two spins' mean.", "outcome": "The dopant mixes so strongly with the host's conduction band that its electrons are neither clearly free nor clearly bound, so they are given no number, Fermi level or mass.", "moment_bohr_magnetons": {"cell": 0.98, "in_the_dopant's_sphere": 0.67, "in_its_neighbours'": 0.05}, "undoped_gap_eV": 2.266, "conduction_edge": {"note": "It isn't well defined, since the dopant spreads its weight over levels that lie well apart.", "split_in_the_majority_spin_between": [{"shift_eV": -1.135, "weight_percent": 48}, {"shift_eV": 0.674, "weight_percent": 11}, {"shift_eV": 0.931, "weight_percent": 32}]}, "valence_edge": {"shift_eV": -0.094, "weight_kept_percent": 66, "on_the_dopant_percent": 0.6, "split_in_the_majority_spin_between": [{"shift_eV": -0.235, "weight_percent": 13}, {"shift_eV": -0.093, "weight_percent": 15}, {"shift_eV": -0.023, "weight_percent": 35}], "minority_spin_over_majority_eV": 0.014}, "gap_between_the_cell's_filled_and_empty_bands_at_the_k_points_run_eV": -0.02, "impurity_bands_in_the_gap": [{"spin": "majority", "mean_eV": 0.21, "range_eV": [0.07, 0.33], "filled_percent": 100, "on_the_dopant_percent": 1, "on_its_neighbours_percent": 9, "can_hold_electrons": 1}, {"spin": "minority", "mean_eV": 0.22, "range_eV": [0.09, 0.34], "filled_percent": 100, "on_the_dopant_percent": 1, "on_its_neighbours_percent": 10, "can_hold_electrons": 1}, {"spin": "majority", "mean_eV": 1.97, "range_eV": [1.23, 2.32], "filled_percent": 100, "on_the_dopant_percent": 9, "on_its_neighbours_percent": 41, "can_hold_electrons": 1}, {"spin": "minority", "mean_eV": 2.07, "range_eV": [1.3, 2.44], "filled_percent": 100, "on_the_dopant_percent": 6, "on_its_neighbours_percent": 40, "can_hold_electrons": 1}], "dopant's_own_levels": [{"shell": "d", "lies": "in the conduction band", "spin": "majority", "mean_eV": 3.17, "range_eV": [3.04, 3.29], "filled_percent": 98, "on_the_dopant_percent": 71}, {"shell": "d", "lies": "in the conduction band", "spin": "majority", "mean_eV": 5.3, "range_eV": [4.7, 5.86], "filled_percent": 0, "on_the_dopant_percent": 52}, {"shell": "d", "lies": "in the conduction band", "spin": "minority", "mean_eV": 5.54, "range_eV": [4.88, 6.29], "filled_percent": 0, "on_the_dopant_percent": 49}], "energies_looked_at_eV": [-0.9, 5.9], "notes": ["The cell's own gap is negative, as its filled and empty bands overlap."]}}, "run_times": ["PBEsol relaxation of a doped cell in VASP, 18 runs (28 to 56 atoms): 115 to 1,982 s each on 8 vCPUs (AMD EPYC, Intel Xeon).", "r²SCAN relaxation of a doped cell in VASP, 9 runs (28 to 56 atoms): 1,511 to 8,470 s each on 32 vCPUs (AMD EPYC, Intel Xeon).", "r²SCAN relaxation of a doped cell in VASP, 4 runs (28 atoms): 852 to 3,564 s each on 16 vCPUs (AMD EPYC, Intel Xeon).", "r²SCAN stress of the doped cell in VASP, 2 runs (28 atoms): 1,354 to 3,566 s each on 32 vCPUs (AMD EPYC, Intel Xeon).", "r²SCAN stress of the undoped cell in VASP (28 atoms): 260 s on 16 vCPUs (Intel Xeon).", "r²SCAN bands of the doped cell in VASP (28 atoms): 1,440 s on 32 vCPUs (Intel Xeon).", "r²SCAN bands of the undoped cell in VASP (28 atoms): 541 s on 16 vCPUs (Intel Xeon).", "TASK bands of the doped cell in VASP (28 atoms): 3,706 s on 32 vCPUs (AMD EPYC).", "TASK bands of the undoped cell in VASP (28 atoms): 573 s on 16 vCPUs (Intel Xeon).", "LAK bands of the doped cell in VASP (28 atoms): 1,277 s on 32 vCPUs (Intel Xeon).", "LAK bands of the undoped cell in VASP (28 atoms): 437 s on 16 vCPUs (AMD EPYC).", "HSE06 bands of the doped cell in VASP (28 atoms): 5,368 s on 32 vCPUs (Intel Xeon).", "HSE06 bands of the undoped cell in VASP (28 atoms): 1,480 s on 32 vCPUs (Intel Xeon)."]}